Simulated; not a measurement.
{"formula": "Nb2GaC", "space_group": "P6_3/mmc", "property": "electric field gradients and quadrupole couplings", "method": {"name": "r²SCAN", "program": "dft", "known_error": "In our tests on 74 crystals, 83 quadrupole couplings of various elements lay typically 10% from the measured ones, and within 25% four times in five, though small ones can be far off."}, "notes": ["The gradients are for atoms at rest. Vzz is the tensor's principal value of largest size. A coupling is the size of eQVzz/h, for the isotope's tabulated quadrupole moment Q (Stone, IAEA, INDC(NDS)-0833, 2021)."], "caution": "Some of these results are doubtful; see the notes after them.", "values": {"sites": {"Nb": {"Vzz_1e21_V_per_m2": 3.17, "asymmetry": 0.0, "isotope": "93Nb", "quadrupole_coupling_size_MHz": 24.5, "highest_NQR_line_MHz": 4.09}, "Ga": {"Vzz_1e21_V_per_m2": -13.6, "asymmetry": 0.0, "Vzz_axis": "along c", "isotope": "69Ga", "quadrupole_coupling_size_MHz": 56.4, "highest_NQR_line_MHz": 28.2}, "C": {"Vzz_1e21_V_per_m2": 0.09, "asymmetry": 0.0}}}, "structure": {"cell": {"a": 3.139, "c": 13.551}, "sites": [["Nb", "4f", "1/3", "2/3", 0.59], ["Ga", "2c", "1/3", "2/3", 0.25], ["C", "2a", 0, 0, 0]], "relaxed_in": "r²SCAN", "starting_structure": "a calculated one from the Materials Project"}, "ground_state": {"method": "r²SCAN", "program": "dft", "energy_above_hull_meV_per_atom": 0, "magnetic_order": "none"}, "notes_on_the_results": {"notes": ["By Löwdin's projections, Ga's p orbital along the axis of Vzz holds 0.97 electrons, and the two across it 0.63 each on average. These counts move charge from anions to cations, so they compare only between sites with like neighbours, and to about 0.03 electron. They can explain a change of tens of percent in a gradient, but no smaller one.", "At Nb and C, a coarser mesh of k-points may change the gradient by up to a quarter, or by 0.04 × 10²¹ V/m² where it is small."]}, "run_times": {"this_property": ["r²SCAN single point with electric field gradients (8 atoms, 4,056 k-points): 5 s on 16 vCPUs (AMD EPYC).", "r²SCAN single point with electric field gradients (8 atoms, 2,000 k-points): 8 s on 4 vCPUs (AMD EPYC).", "r²SCAN single point (8 atoms, 1,024 k-points): 17 s on 4 vCPUs (Intel Xeon).", "Together these used 3.0 vCPU-minutes."]}}